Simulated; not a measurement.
{"formula": "Ca4As2Te", "space_group": "Fd-3m", "property": "spin–orbit splittings at the band edges", "method": {"name": "r²SCAN with spin–orbit coupling", "program": "dft", "known_error": "In our tests on 11 semiconductors with no atom heavier than tellurium, r²SCAN's split-off energies were typically 5% under the measured ones (in Carrier and Wei, arXiv:cond-mat/0403409), while its gaps are usually too narrow, and its spin splittings have had only one test against measurement (Sakano et al., arXiv:1205.3005)."}, "notes": ["The bands, and so the gap, were made self-consistent with spin–orbit coupling, with no atom moved.", "The crystal has an inversion, which with time reversal keeps every level twofold, so no band's spins are split.", "The remaining notes are on the crystal's structure and ground state.", "The gap in r²SCAN+rVV10 is typically 20 to 30% too narrow, by our tests."], "caution": "The crystal's structure or ground state is in some doubt; see the notes after the results.", "values": {"r²SCAN_gap_without_the_coupling_eV": 1.78, "r²SCAN_gap_with_the_coupling_eV": 1.74, "valence_top_at": "Γ", "conduction_bottom_at": "Γ", "valence_split_off_energy_eV": 0.1, "valence_spin_splitting_meV": 0, "valence_spin_splitting_coefficient_α_eV_Å": 0, "conduction_spin_splitting_meV": 0, "conduction_spin_splitting_coefficient_α_eV_Å": 0}, "structure": {"origin_choice": 2, "cell": {"a": 12.483}, "sites": [["Ca", "32e", 0.2323, 0.2323, 0.2323], ["As", "16c", 0, 0, 0], ["Te", "8b", 0.375, 0.375, 0.375]], "relaxed_in": "r²SCAN+rVV10", "starting_structure": "a calculated one from the Alexandria database"}, "ground_state": {"method": "r²SCAN+rVV10", "program": "dft", "energy_above_hull_meV_per_atom": 107, "magnetic_order": "none"}, "notes_on_the_results": {"notes": ["Without the coupling, the valence edge at L has three levels within 119 meV. With it, the second pair of levels there lies 78 meV lower than the first, and the third 169 meV lower. That fits one threefold level which the crystal field has split, with a split-off energy of 103 meV, though the levels' orbitals weren't examined.", "Without the coupling, the conduction edge isn't a threefold level that lies clear of the other bands, so it gets no split-off energy.", "The remaining notes are on the crystal's structure and ground state.", "The crystal lies 107 meV per atom above another structure of this formula, one from our own calculations in space group I-42d."]}, "run_times": {"this_property": ["r²SCAN single point, 2 runs (14 atoms): 9 s (3×3×3 k-mesh) and 14 s (5×5×5 k-mesh) on 4 vCPUs (AMD EPYC).", "r²SCAN single point with band energies, 2 runs (14 atoms, 3×3×3 k-mesh): 14 s (bands at 13 k-points) and 17 s (bands at 22 k-points) on 4 vCPUs (AMD EPYC).", "r²SCAN+SOC single point with band energies (14 atoms, 3×3×3 k-mesh, with a search for the band edges over many further k-points): 12 s on 16 vCPUs (AMD EPYC).", "Together these used 6.8 vCPU-minutes."]}}